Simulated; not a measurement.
{"formula": "LaAs2", "space_group": "Cc", "property": "point defect", "of": {"defect": "S on As's site", "site": ["As", "4a", 0.2029, 0.3772, 0.0967]}, "method": {"name": "r²SCAN supercell at one k-point, searched from several starting structures in PBEsol, corrected for its size, and set against HSE06's band edges", "program": "VASP 6.6.1, with our DFT code for the band edges and the permittivity, and pydefect 0.10.1 for the correction"}, "notes": ["Only the nearest neighbours are listed, so longer bonds may be left out."], "caution": "Some of these results are doubtful; see the notes after them.", "values": {"host_band_gap_eV": 1.05, "stable_charges": [1, 0], "further_charges_may_be_stable": true, "transition_levels": [{"charges": "+1/0", "above_valence_band_eV": 1.04, "below_conduction_band_eV": 0.01, "kind": "shallow donor"}], "formation_energy_with_fermi_level_at_valence_band_top_eV": {"+1": -0.01, "0": 1.03}, "formation_energy_with_fermi_level_in_mid_gap_eV": 0.51, "growth_for_these_energies": {"favours_the_defect": "most", "chemical_potentials_from_elements_at_0_K_eV": {"S": -2.01, "As": 0.0}, "in_equilibrium_with": ["solid LaAsS"]}}, "structure": {"cell": {"a": 12.981, "b": 14.556, "c": 9.155, "beta": 134.81}, "sites": [["La", "4a", 0, 0.0405, 0], ["La", "4a", 0.1048, 0.4584, 0.304], ["La", "4a", 0.1833, 0.2218, 0.6023], ["La", "4a", 0.3898, 0.1973, 0.2067], ["As", "4a", 0.0803, 0.1286, 0.7864], ["As", "4a", 0.2029, 0.3772, 0.0967], ["As", "4a", 0.2926, 0.1274, 0.4276], ["As", "4a", 0.3136, 0.0256, 0.6752], ["As", "4a", 0.3201, 0.3735, 0.9687], ["As", "4a", 0.3947, 0.3725, 0.6937], ["As", "4a", 0.479, 0.1188, 0.9879], ["As", "4a", 0.4858, 0.2477, 0.6289]], "relaxed_in": "r²SCAN", "starting_structure": "a measured one from the Crystallography Open Database"}, "ground_state": {"method": "r²SCAN", "program": "our DFT code", "energy_above_hull_meV_per_atom": 0, "magnetic_order": "none"}, "notes_on_the_results": {"notes": ["Charges from +1 to −1 were calculated, in a supercell of 48 atoms whose images lie 9.8 Å apart. There, at one mean-value k-point, away from Γ, VASP relaxed eleven defect structures with PBEsol, and then, with r²SCAN, the best at each charge that the defect held. A relaxation stops, often at its first step in the second functional, once it is predicted to gain under 4 meV more in the first or 8 meV in the second, and that gain is counted. One that runs out of steps may have up to 50 meV left. The size correction (after Kumagai and Oba) uses a static permittivity of 25 to 26 by axis. Of three sites it is on the one that is lowest at a charge of +1, by 1.39 and 1.39 eV in PBEsol. Its other charges were started only there, and on another site its levels may differ. Of the eight sites that As has, only three were calculated.", "Aligned by the mean electrostatic potential, HSE06's valence-band top lies 0.16 eV below r²SCAN's, and its conduction-band bottom 0.09 eV above r²SCAN's, whose gap is 0.80 eV with the supercell's settings. Unless it is said below, a deep level stays put while those edges move, so its depth changes by that edge's shift.", "The level (+1/0) is shallow: no deeper state of its electron was found by a search that began in PBEsol, and a hydrogen-like model with a calculated band mass of 0.54 free-electron masses binds it by roughly 0.011 eV.", "At a charge of +1, it has 5 La at 2.99 to 3.22 Å and 2 As at 3.20 to 3.55 Å, where As had 2 As at 2.49 to 3.54 Å and 5 La at 3.12 to 3.21 Å.", "Much of the conduction-band bottom lies on La, whose 4f levels r²SCAN misplaces, so the defect's levels are less sure than usual. At a charge of −1 the extra electrons spread widely from each of the search's usual starting structures that settled in PBEsol, whose conduction band lies too low. So three distorted starting structures were relaxed again at a k-point where that band lies 0.11 eV higher. None gave a settled structure with those electrons localised in the gap. A DX centre isn't ruled out.", "With the Fermi level less than 0.01 eV above the valence-band top its energy is below zero, so it would form until it had pushed the Fermi level back.", "Another form of this crystal is 1 meV per atom lower, so this one may be unstable to a distortion that this supercell can't hold.", "The remaining notes are on the crystal's structure and ground state.", "At its size, the gap in r²SCAN is typically 20 to 40% too narrow, by our tests, and can be under half the real one."], "on_the_method": {"known_error": "Twenty donors' levels were 0.15 eV from measured ones on average, but the seven deeper than 0.1 eV were 0.4 off and the worst 1.4; formation energies were 0.5 eV off for Schottky and Frenkel pairs, nearly all in halides, and a like calculation of neutral oxygen vacancies was 0.8 eV off."}}, "run_times": {"this_property": ["Our DFT code, r²SCAN single point (24 atoms, 16 k-points): 32 s on 4 vCPUs (Intel Xeon).", "Our DFT code, HSE06 single point with band energies (24 atoms, 3×3×3 k-mesh, bands at 3 k-points): 11 min on 32 vCPUs (Intel Xeon).", "Our DFT code, r²SCAN single point with band energies (24 atoms, 36 k-points, bands at 4 k-points): 29 s on 16 vCPUs (Intel Xeon).", "Our DFT code, r²SCAN DFPT Γ-point phonons, permittivity and Born charges with their ground state (24 atoms, 48 k-points, further k-points of its own for the field's response): 14 min on 16 vCPUs (Intel Xeon).", "pydefect, finite-size charge corrections, 10 runs: 2 to 4 s each on 4 vCPUs, summing to 22 s.", "Its runs, timed or not, include those on the perfect crystal, and any on an element, but not those behind its hull of competing phases."]}}